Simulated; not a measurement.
{"formula": "TiGeO4", "space_group": "P2_1/c", "property": "point defect", "of": {"defect": "Ge on Ti's site"}, "method": {"name": "r²SCAN supercell at one k-point, searched from several starting structures in PBEsol, corrected for its size, and set against HSE06's band edges", "program": "VASP 6.6.1, with our DFT code for the band edges and the permittivity, and pydefect 0.10.1 for the correction", "known_error": "This sort of defect wasn't checked systematically, but donors' levels deeper than 0.1 eV were 0.4 eV from measured ones on average, and anion vacancies' 0.6 eV, and localised holes were up to 0.8 eV too deep; formation energies were 0.5 eV off for Schottky and Frenkel pairs, nearly all in halides, and a like calculation of neutral oxygen vacancies was 0.8 eV off."}, "notes": ["Charges from +2 to −2 were calculated, in a supercell of 96 atoms whose images lie 10.7 Å apart. There, at one mean-value k-point, away from Γ, VASP relaxed 16 defect structures with PBEsol, and then, with r²SCAN, the best at each charge that the defect held. A relaxation stops, often at its first step in the second functional, once it is predicted to gain under 4 meV more in the first or 8 meV in the second, and that gain is counted. One that runs out of steps may have up to 50 meV left. The size correction (after Kumagai and Oba) uses a static permittivity of 33 to 188 by axis.", "The remaining notes are on the crystal's structure and ground state.", "The gap in r²SCAN is typically 20 to 30% too narrow, by our tests."], "caution": "Some of these results are doubtful; see the notes after them.", "structure": {"cell": {"a": 5.373, "b": 4.492, "c": 5.347, "beta": 113.47}, "sites": [["Ti", "2a", 0, 0, 0], ["Ge", "2d", 0.5, 0, 0.5], ["O", "4e", 0.1603, 0.1864, 0.3554], ["O", "4e", 0.3534, 0.7023, 0.6571]], "relaxed_in": "r²SCAN", "starting_structure": "a calculated one from the Alexandria database"}, "values": {"host_band_gap_eV": 3.22, "stable_charges": [1, 0], "transition_levels": [{"charges": "+1/0", "above_valence_band_eV": 0.12, "below_conduction_band_eV": 3.11}], "formation_energy_with_fermi_level_at_valence_band_top_eV": {"+2": 0.48, "+1": -0.41, "0": -0.3}, "formation_energy_with_fermi_level_in_mid_gap_eV": -0.3, "growth_for_these_energies": {"favours_the_defect": "most", "chemical_potentials_from_elements_at_0_K_eV": {"Ge": -3.25, "Ti": -7.78}, "in_equilibrium_with": ["the phases into which the crystal would decompose, in its place", "solid GeO₂ from the Materials Project", "solid TiO₂ from the Materials Project"]}, "unpaired_electrons": {"+1": 1, "0": 0}}, "ground_state": {"method": "r²SCAN", "program": "our DFT code", "energy_above_hull_meV_per_atom": 46, "magnetic_order": "none"}, "notes_on_the_results": {"notes": ["Its formation energy is below zero at every Fermi level, so either the crystal takes up this defect in bulk, or a competing phase that would limit it isn't listed.", "Aligned by the mean electrostatic potential, HSE06's valence-band top lies 0.76 eV below r²SCAN's, and its conduction-band bottom 0.53 eV above r²SCAN's, whose gap is 1.93 eV with the supercell's settings. Unless it is said below, a deep level stays put while those edges move, so its depth changes by that edge's shift.", "At the level (+1/0) the hole is localised on a single O (one with 3 Ge neighbours). Its energy is taken from the orbital that it empties, in the distorted cell with that orbital filled, since r²SCAN would spread it out, and moves with the valence-band top from r²SCAN to HSE06. In our tests holes that spread this far over their neighbours came out 0.2 to 0.3 eV too deep in a cell of the usual size.", "At a charge of 0, it has 6 O at 1.88 to 1.92 Å, where Ti had 6 O at 1.94 to 1.97 Å. At a charge of +1 the defect has the localised hole. 49% of its orbital is on one O. The O's 3 bonds to Ge, of 1.92 Å, lengthen by 0.07 Å.", "These energies put the crystal 46 meV per atom above its competing phases of other formulas, so it is taken as level with them, which narrows the chemical potentials' range or fixes them.", "These further numbers aren't settled. The distortion that traps the hole costs 0.64 eV, so that its light would peak at 2.46 eV.", "O₂ is taken as no richer than at 1000 K and 1 bar, and all else is at 0 K. With the Fermi level less than 0.41 eV above the valence-band top its energy is below zero, so it would form until it had pushed the Fermi level back.", "At a charge of +1 the hole is no deeper than so loose a carrier can come out too deep, so it may not be localised at all. An electron that might trap itself beside it wasn't sought. Only the nearest neighbours are listed, so longer bonds may be left out. In such a compound of Ti, HSE06's gap may be too wide as well as too narrow, and the levels' depths err with it. The edges' error also passes into the formation energies of charged states, and of those with a shallow or localised carrier."]}, "run_times": {"this_property": ["Our DFT code, r²SCAN single point (12 atoms, 72 k-points): 7 s on 4 vCPUs (Intel Xeon).", "Our DFT code, HSE06 single point with band energies (12 atoms, 90 k-points, bands at 1 k-point): 43 s on 16 vCPUs (Intel Xeon).", "Our DFT code, r²SCAN single point with band energies (12 atoms, 160 k-points, bands at 4 k-points): 13 s on 4 vCPUs (Intel Xeon).", "Our DFT code, r²SCAN DFPT Γ-point phonons, permittivity and Born charges with their ground state (12 atoms, 120 k-points, further k-points of its own for the field's response): 38 s on 16 vCPUs (AMD EPYC).", "Our DFT code, r²SCAN DFPT Γ-point phonons with their ground state (12 atoms, 480 k-points): 62 s on 16 vCPUs (AMD EPYC).", "pydefect, finite-size charge corrections, 19 runs: 2 to 5 s each on 4 vCPUs, summing to 45 s.", "Its runs, timed or not, include those on the perfect crystal, and any on an element, but not those behind its hull of competing phases."]}}